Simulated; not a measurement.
{"material": "amorphous Si₇₉Ca₂₁ oxynitride with 56% N", "family": "silicate glasses and oxynitrides", "design": {"base": "Si", "second": "Ca", "second_percent": 21, "third": null, "third_percent": 0, "fourth": null, "fourth_percent": 0, "nitrogen": 56}, "nominal_atomic_percent": {"Ca": 8.76, "N": 32.65, "O": 25.65, "Si": 32.94}, "method": "One cell of this glass, which learned potentials quenched from the melt and DFT then relaxed. One cell's values scatter about the glass's. Springs kept the hot anions from pairing. So fast a quench leaves more disorder than a real glass has, and the composition may really crystallise or unmix. VASP then calculated the cells in r²SCAN+rVV10 at one k-point, without spin. A cell counts as relaxed if no force is over 0.15 eV/Å. A learned potential proposes how the ions follow a strain or a field, and directions in which it slides are pinned. That can leave one cell's modulus a fifth too high. The moduli are Voigt's averages, an upper bound. Neighbours are counted within 1.32 times the cation's usual distance to its three nearest anions, and their means are over the cations. The mean bond length averages each kind of bond's median. The formation energy is from the elements' crystals and molecules, whose runs had their own cutoff and k-meshes, with no correction. The electrons' responses are plain r²SCAN's. The spectrum is of independent electrons on a finer mesh, with the empty bands raised by HSE06's shift. Tauc's line is fitted where α is 30,000 to 200,000 per cm, and no gap is given where it ends well below the cells' lowest transitions. The index is at 633 nm, from ε∞ in a finite field, with that spectrum's dispersion.", "check_against_measurements": {"summary": "Against measurements on dense films and bulk glasses of oxides and oxynitrides, this method's mean error, and its root-mean-square error in a change, were: density 1% low and 5% (45 cases); Young's modulus 18% low and 21% (29 cases); index 1% high and 3% (34 cases); dielectric constant κ 3% low and 37% (76 cases); Tauc gap 13% low and 23% (31 cases, and 1 with no value). Over amorphous materials of all sorts, they were 1% high and 2% for 50 bond lengths, and 1% high and 13% for 53 coordination numbers. No formation energy or thermal conductivity was compared.", "properties": {"density": {"bar": "met", "least_change_taken_as_resolved": "12%"}, "Young's modulus": {"bar": "missed, with an error in a change of 21% (23% among films), against a bar of 11% and 64% for predicting no change", "least_change_taken_as_resolved": "26%"}, "refractive index": {"bar": "missed, with an error in a change of 4.1% among films, against a bar of 3.5% and 19% for predicting no change", "least_change_taken_as_resolved": "7%"}, "dielectric constant κ": {"bar": "missed, with an error in a change of 37% (45% among films), against a bar of 15% and 90% for predicting no change", "least_change_taken_as_resolved": "57%"}, "Tauc gap": {"bar": "missed, with an error in a change of 23%, against a bar of 9% and 39% for predicting no change", "least_change_taken_as_resolved": "26%"}, "mean bond length": {"bar": "missed, with an error in a change of 2.7% among films, against a bar of 2% and 22% for predicting no change", "least_change_taken_as_resolved": "4%"}, "mean coordination number": {"bar": "missed, with an error in a change of 13% (15% among films), against a bar of 10% and 69% for predicting no change", "least_change_taken_as_resolved": "17%"}}}, "atoms_in_the_cell": {"Ca": 8, "N": 32, "O": 26, "Si": 33}, "density_g_per_cm3": 2.788, "youngs_modulus_gpa": 140.77, "mean_coordination": 4.317, "mean_bond_length_angstrom": 1.89, "formation_energy_ev_per_atom": -1.968, "static_dielectric_constant": 7.714, "refractive_index": 1.806, "tauc_gap_ev": 5.126, "bulk_modulus_gpa": 99.729, "shear_modulus_gpa": 55.652, "electronic_dielectric_constant": 3.188, "hse06_gap_between_levels_at_gamma_ev": 4.284, "failures": [], "structure_from_the_learned_potential": {"cubic_cell_side_angstrom": 10.798, "positions_angstrom": {"Ca": [[4.898, 7.611, 10.204], [7.179, 4.702, 9.026], [3.699, 0.273, 9.057], [4.35, 7.196, 2.735], [1.823, 9.189, 1.302], [0.594, 2.414, 9.766], [2.47, 0.203, 4.551], [9.434, 0.004, 3.044]], "N": [[6.107, 8.729, 6.38], [9.74, 8.939, 9.558], [3.498, 9.932, 6.907], [1.781, 2.43, 2.262], [0.995, 4.598, 3.009], [7.911, 4.99, 0.64], [5.302, 0.364, 5.368], [0.072, 5.868, 6.814], [2.361, 4.636, 0.569], [6.328, 0.202, 2.582], [1.453, 9.138, 8.6], [3.042, 2.905, 9.03], [6.038, 5.868, 7.235], [9.273, 9.043, 4.38], [0.765, 5.945, 9.389], [1.279, 8.675, 5.654], [5.215, 4.481, 10.317], [10.005, 9.867, 6.941], [7.404, 7.963, 8.286], [2.553, 7.138, 7.645], [9.3, 3.976, 5.482], [3.371, 0.205, 2.251], [8.307, 7.737, 0.249], [3.839, 8.659, 4.5], [10.225, 6.4, 4.168], [4.959, 2.36, 4.084], [1.801, 7.448, 2.955], [9.795, 3.73, 8.377], [8.235, 6.716, 5.646], [2.331, 7.392, 10.702], [4.867, 3.252, 6.769], [10.614, 6.275, 1.301]], "O": [[5.693, 6.486, 1.216], [9.059, 1.674, 6.67], [7.662, 2.199, 0.945], [10.1, 3.152, 1.137], [0.318, 0.04, 4.524], [10.367, 9.557, 1.396], [10.177, 0.584, 8.826], [8.426, 3.94, 2.944], [2.418, 6.295, 5.179], [7.679, 1.781, 4.276], [7.33, 3.574, 7.053], [8.147, 10.511, 0.573], [2.306, 4.416, 6.92], [5.522, 0.458, 0.321], [3.723, 4.606, 3.091], [5.983, 3.979, 2.165], [8.212, 7.001, 2.711], [3.83, 2.534, 0.784], [10.139, 2.256, 3.567], [5.365, 9.567, 9.016], [5.927, 4.724, 4.738], [9.024, 6.161, 8.871], [4.635, 8.914, 1.268], [1.968, 0.751, 10.789], [2.989, 1.878, 6.315], [7.532, 10.738, 7.949]], "Si": [[1.284, 6.014, 0.23], [9.201, 9.247, 0.363], [6.079, 4.993, 0.88], [1.735, 7.417, 9.124], [0.544, 6.269, 2.928], [8.805, 6.469, 1.266], [2.316, 7.832, 4.535], [4.687, 9.477, 5.761], [1.829, 5.933, 6.634], [4.56, 1.922, 5.717], [8.632, 7.666, 9.351], [8.804, 2.998, 4.196], [10.713, 9.786, 8.497], [9.681, 5.68, 5.577], [4.841, 10.438, 1.69], [3.696, 3.712, 10.408], [6.94, 7.198, 6.741], [8.486, 3.551, 1.366], [10.364, 5.334, 8.369], [2.285, 8.809, 7.082], [0.268, 3.123, 2.537], [6.542, 9.394, 7.949], [6.025, 4.462, 6.386], [8.955, 3.257, 6.996], [2.726, 1.402, 1.28], [9.043, 0.34, 7.534], [8.865, 7.467, 4.166], [10.578, 9.532, 5.339], [5.159, 3.93, 3.534], [2.426, 4.083, 2.216], [6.155, 1.093, 4.016], [6.966, 0.721, 1.029], [3.256, 3.224, 7.403]]}}, "structure_relaxed_by_dft": {"cubic_cell_side_angstrom": 10.795, "positions_angstrom": {"Ca": [[4.919, 7.633, 10.193], [7.184, 4.697, 9.015], [3.669, 0.273, 9.044], [4.352, 7.201, 2.712], [1.819, 9.201, 1.289], [0.588, 2.404, 9.794], [2.462, 0.196, 4.558], [9.424, 0.013, 3.041]], "N": [[6.104, 8.725, 6.381], [9.744, 8.935, 9.561], [3.497, 9.925, 6.896], [1.776, 2.421, 2.267], [0.995, 4.596, 3.014], [7.911, 4.989, 0.637], [5.29, 0.356, 5.361], [0.076, 5.862, 6.817], [2.365, 4.633, 0.567], [6.332, 0.197, 2.584], [1.456, 9.14, 8.595], [3.039, 2.881, 9.033], [6.037, 5.865, 7.246], [9.265, 9.049, 4.373], [0.765, 5.948, 9.389], [1.283, 8.676, 5.638], [5.228, 4.443, 10.301], [10.018, 9.874, 6.939], [7.396, 7.972, 8.293], [2.548, 7.137, 7.638], [9.315, 3.978, 5.48], [3.381, 0.202, 2.268], [8.302, 7.732, 0.255], [3.843, 8.646, 4.494], [10.221, 6.413, 4.169], [4.962, 2.364, 4.083], [1.806, 7.442, 2.944], [9.784, 3.732, 8.382], [8.236, 6.723, 5.655], [2.331, 7.39, 10.701], [4.864, 3.254, 6.76], [10.608, 6.277, 1.307]], "O": [[5.676, 6.472, 1.189], [9.063, 1.676, 6.656], [7.658, 2.199, 0.949], [10.101, 3.154, 1.136], [0.31, 0.049, 4.519], [10.365, 9.557, 1.407], [10.171, 0.592, 8.826], [8.43, 3.944, 2.945], [2.403, 6.289, 5.173], [7.673, 1.784, 4.275], [7.335, 3.575, 7.039], [8.154, 10.511, 0.576], [2.307, 4.408, 6.926], [5.52, 0.464, 0.32], [3.719, 4.604, 3.092], [5.983, 3.979, 2.164], [8.2, 7.001, 2.717], [3.821, 2.532, 0.793], [10.125, 2.249, 3.562], [5.353, 9.588, 9.005], [5.929, 4.729, 4.736], [9.013, 6.164, 8.855], [4.648, 8.913, 1.257], [1.965, 0.729, 0.009], [2.988, 1.87, 6.317], [7.533, 10.745, 7.945]], "Si": [[1.286, 6.012, 0.233], [9.201, 9.239, 0.369], [6.078, 4.977, 0.867], [1.739, 7.417, 9.121], [0.544, 6.268, 2.931], [8.803, 6.467, 1.272], [2.321, 7.823, 4.523], [4.686, 9.468, 5.752], [1.83, 5.923, 6.634], [4.561, 1.921, 5.712], [8.627, 7.667, 9.354], [8.799, 3.0, 4.201], [10.711, 9.786, 8.503], [9.684, 5.685, 5.575], [4.847, 10.435, 1.695], [3.694, 3.703, 10.406], [6.936, 7.197, 6.75], [8.485, 3.552, 1.364], [10.361, 5.336, 8.372], [2.282, 8.807, 7.073], [0.269, 3.122, 2.546], [6.537, 9.402, 7.944], [6.02, 4.465, 6.387], [8.962, 3.259, 6.992], [2.729, 1.394, 1.296], [9.047, 0.345, 7.524], [8.855, 7.469, 4.17], [10.573, 9.531, 5.332], [5.158, 3.934, 3.534], [2.423, 4.076, 2.212], [6.148, 1.089, 4.018], [6.966, 0.719, 1.032], [3.259, 3.215, 7.407]]}}, "run_times": ["melt and quench on the learned potential PET-MAD-S 1.6 (with VASP's single points, to correct its pressure), 6 runs (98 to 103 atoms): 5,725 to 6,172 s each on 4 vCPUs (AMD EPYC).", "r²SCAN+rVV10 relaxation in VASP, 6 runs (98 to 103 atoms): 343 to 948 s each on 16 vCPUs (AMD EPYC, Intel Xeon).", "r²SCAN response to a field in VASP, 4 runs (98 to 103 atoms): 988 to 3,851 s each on 16 vCPUs (AMD EPYC, Intel Xeon).", "r²SCAN+rVV10 force constants in VASP, 4 runs (98 to 103 atoms): 360 to 636 s each on 16 vCPUs (AMD EPYC, Intel Xeon).", "r²SCAN+rVV10 elastic constants in VASP, 6 runs (98 to 103 atoms): 658 to 954 s each on 16 vCPUs (AMD EPYC, Intel Xeon).", "HSE06 levels in VASP, 4 runs (98 to 103 atoms): 145 to 216 s each on 16 vCPUs (AMD EPYC).", "r²SCAN optical spectrum in VASP, 4 runs (98 to 103 atoms): 536 to 866 s each on 16 vCPUs (AMD EPYC)."]}